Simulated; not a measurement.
{"formula": "HoRh2Si2", "space_group": "I4/mmm", "property": "surface energy and work function", "of": {"face": "(1 0 1)", "termination": "half a plane of Ho, with Rh at 0.93 Å beneath it as cut"}, "method": {"name": "r²SCAN on a slab", "program": "our DFT code", "known_error": "In our r²SCAN tests, work functions were 0.2 eV too low on average and up to 0.7 (37 faces of 16 crystals), and five elements' mean surface energies within 21% of measurement; compounds' are untested."}, "notes": ["The surface stress is rough: in our test on one face of a metal, it went from 0.8 to 1.9 N/m with the mesh and the thickness.", "The cut leaves half of one plane on each side, and a face that ends in a whole plane can have very different values.", "The cut breaks 18.6 Ho–Rh (3.19 Å), 18.6 Ho–Si (3.09 Å), 9.3 Rh–Rh (2.85 Å) and 9.3 Rh–Si (2.38 Å) bonds per nm², for the two new faces together.", "The slab is bare and stoichiometric. A learned potential (PET-OMat) chose its cut and starting positions, from which r²SCAN relaxed it. A reconstruction may have been missed, and no other thickness was tried.", "The remaining notes are on the crystal's structure and ground state.", "Ho is calculated as trivalent, with its 4f electrons held in the core, so their moment and levels are left out. Its PAW file is pslibrary's, regenerated with an added f projector that was set by agreement with VASP."], "structure": {"cell": {"a": 4.028, "c": 9.914}, "sites": [["Ho", "2a", 0, 0, 0], ["Rh", "4d", 0, 0.5, 0.25], ["Si", "4e", 0, 0, 0.3782]], "relaxed_in": "r²SCAN", "starting_structure": "a measured one from the Crystallography Open Database", "slab": {"atoms": 40, "thickness_A": 14.9, "surface_cell": {"a": 4.03, "b": 10.7, "gamma": 90.0}}}, "values": {"surface_energy_J_per_m2": 2.14, "work_function_eV": 3.57, "tensile_surface_stress_averaged_over_directions_N_per_m": 0.3, "outer_atoms_move_out_from_slab_middle_A": {"Ho": -0.28}}, "ground_state": {"method": "r²SCAN", "program": "our DFT code", "energy_above_hull_meV_per_atom": 0, "magnetic_order_without_4f_moments": "none"}, "notes_on_the_results": {"notes": ["Another cut of this face gives 2.11 J/m², as the mean of its two sides."]}, "run_times": {"this_property": ["The learned potential PET-OMat, first guess at the structure, which DFT may not use (5 atoms): 10 s on 4 vCPUs (Intel Xeon).", "The learned potential PET-OMat, screening and relaxations of candidate slabs, 3 runs (at most 112 atoms): from 25 s (1 face) to 91 s (13 faces) on 16 vCPUs (AMD EPYC), summing to 2.5 min.", "Our DFT code, r²SCAN relaxation in a fixed cell, 2 runs (cell with vacuum, 5 steps): 46 s (15 atoms, 81 k-points) and 1.8 min (30 atoms, 45 k-points) on 4 vCPUs.", "Our DFT code, r²SCAN relaxation in a fixed cell, 3 runs (cell with vacuum): from 36 s (30 atoms, 45 k-points, 5 steps) to 85 s (40 atoms, 36 k-points, 6 steps) on 16 vCPUs (Intel Xeon), summing to 2.9 min.", "Our DFT code, r²SCAN single point, 5 runs: from 16 s (5 atoms, 14×14×14 k-mesh) to 2.4 min (30 atoms, 98 k-points, cell with vacuum) on 4 vCPUs, summing to 5.1 min.", "Our DFT code, r²SCAN single point, 5 runs: from 28 s (10 atoms, 1,372 k-points) to 2.4 min (40 atoms, 84 k-points, cell with vacuum) on 16 vCPUs (Intel Xeon), summing to 5.2 min.", "Together these used 3.4 vCPU-hours.", "These runs were for 5 cuts of its faces together."]}}